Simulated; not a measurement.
{"formula": "BN", "crystal": "cubic BN", "space_group": "F-43m", "property": "how much a point defect lowers the lattice thermal conductivity", "of": {"defect": "C on N's site", "site": "4c (0.25, 0.25, 0.25)", "charge": -1, "unpaired_electrons": 0, "guest's_distance_from_that_site_in_r²SCAN_Å": 0.0, "masses_amu": {"C": 12.0, "N": 14.0}, "1e20_per_cm3_as_percent_of_the_atoms": 0.059}, "series": ["Defects on N's site in cubic BN, at a charge of −1, as scatterers of heat", "C on N's site in cubic BN, at each charge, as a scatterer of heat", "C on N's site in different crystals, at a charge of −1, as a scatterer of heat"], "method": {"programs": "VASP 6.6.1 for the forces, phono3py 4.13 for three-phonon scattering and the Boltzmann equation, FourPhonon 1.3 for four-phonon scattering, and our own scripts for the sum over the three lowest branches, isotope scattering (by Tamura's formula), relaxations, force constants and T-matrix", "steps": ["The defect's spin and starting structure were taken from a separate search of ours in VASP, among several structures. By that search's energies in r²SCAN, set against HSE06's band edges, this is its stable charge for Fermi levels from 1.31 to 5.79 eV above the valence-band top, in a gap of 5.79 eV.", "It was relaxed in r²SCAN in supercells of 64 and 216 sites, and from r²SCAN's structure in HSE06 and in PBEsol in 64, each at that method's own lattice constants, in a uniform background charge. Since one k-point can distort a defect in the small supercell, r²SCAN relaxed it there with 4 symmetric ones, and the force that one alone then leaves was taken out of the other two methods' relaxations. Its distances and stretching constants are given for the large supercell in r²SCAN, and for the small one in the other two.", "In each of those, force constants were calculated for the guest and its first neighbours, and for any far-moved or spin-bearing atoms and their neighbours, by moves of ±0.02 Å, with symmetry used for equivalent atoms. In r²SCAN's small supercell that was done for the nearest 17 atoms, out to about the second neighbours, and every method takes the outer ones' part from there. HSE06 and PBEsol take the change from the small supercell to the large one from r²SCAN. Further out, to about 7 Å, the change in the force constants comes from the defect's strain and the pure crystal's third-order constants.", "Each phonon's rate of scattering is the T-matrix's, which holds to all orders for one defect in an endless crystal (after Mingo and others, 2010). It's averaged over the defect's orientations, multiplied by the concentration, and added to the phonon's other rates. A rate that is given for a frequency is a weighted mean over the phonons within about 12% of it, each scaled to it as the fourth power (or within about 20% and as the square, for the pure crystal's). So near a sharp resonance it can be far from the rate at that very frequency. Mass and bonds interfere, so their separate parts don't add up to the whole. A resonance here is a frequency at which one scattering channel's phase shift rises through an odd multiple of π/2, where that channel scatters as strongly as it can. It may be sharp or very broad, and is counted only if the shift goes on by at least 0.1π before it falls back. The shifts are found with the crystal's spectrum smoothed over about 0.2% of its highest frequency, so a resonance that needs a sharper feature of that spectrum, such as a flat band's edge, isn't counted. In 200 tests on coarser grids of frequencies and wavevectors, 96% gave the same result within 3%. In the others the lowest resonance moved by up to 60%, or was found on only one grid.", "The pure crystal was relaxed in each method, at 0 K and with no thermal expansion. HSE06's was relaxed in r²SCAN with the hybrid's change in the forces and stress added, as found in a supercell of 64 atoms.", "Its harmonic force constants come from moving each atom by ±0.02 Å, in r²SCAN in a supercell of 216 atoms. HSE06's and PBEsol's are those, plus the method's own difference from r²SCAN in 64 atoms. Each supercell has one k-point, away from Γ, and a cutoff of 420 eV. The dipoles' long-range part has VASP's Born charges in PBEsol, and the electronic permittivity in r²SCAN from our DFT code. It's multiplied by 0.97 in HSE06 and 0.83 in PBEsol, as fitted to their distant force constants.", "Its third- and fourth-order constants were fitted to the forces in small, randomly shaken supercells, in r²SCAN and in PBEsol. HSE06 has no fit of its own. It takes r²SCAN's, with the third order multiplied by 1.06, the ratio of the two methods' cubic forces in one shaken supercell.", "The conductivity is the lattice's alone, with three-phonon, four-phonon and natural isotope scattering, and is a mean over directions unless one is named. Relaxation times were summed over a mesh of 29,791 wavevectors, except in the three lowest branches, which our own script summed over 6,000 distinct ones that crowd towards Γ. There the three- and four-phonon rates are interpolated, with the three-phonon ones near Γ calculated on meshes two and four times as fine. For longer waves than were calculated, both are taken to fall as the square of the frequency. What the full solution of the Boltzmann equation adds to the relaxation times' result was taken from a mesh of 9,261 wavevectors, and the tunnelling between branches was added."], "known_error": "This method missed our pass mark against measurements at 300 K. For 11 impurities that give few free carriers, r²SCAN's added thermal resistivity is typically off by a factor of 1.6, either way, where the mark was 1.5. The worst three are off by 2.5 to 3, and the conductivity itself typically by 22%. Of 21 pairs of their samples that differ clearly, 15 are in the right order. A twelfth impurity gave no result. It's much worse for dopants that give free carriers. For five in Si, 3C-SiC and GaN, the measured added resistivity is typically four times r²SCAN's, and can be far more, probably because the carriers' own scattering is left out. So these values aren't those of a crystal with that many free carriers. The change in the force constants is cut off beyond the nearest atoms, in every method alike. Against r²SCAN's own forces for a frozen sound wave, on ten dopants, that put the bonds' part of the scattering off by about 10% in the middle of the acoustic band, and by a typical factor of 1.5 (2.7 at worst) at the lowest frequencies tested, either way. Against published calculations of 12 defects, r²SCAN's added resistivity is within 40% for nine. For three shallow dopants it's about two to four times smaller than theirs, which we haven't explained."}, "results": {"r²SCAN": {"mean_conductivity_at_300_K_without_free_carriers_W_per_m_K": {"pure": 788, "1e17 per cm³": 788, "1e18 per cm³": 788, "1e19 per cm³": 786, "1e20 per cm³": 772, "1e21 per cm³": 675}, "defects_per_cm3_that_lower_it_by": {"a tenth": 6.2e+20, "half": "over 1e21"}, "with_1e20_defects_per_cm3": {"fall_at_300_K_percent": 2.0, "added_thermal_resistivity_at_300_K_m_K_per_kW": 0.026, "conductivity_at_300_K_with_part_of_the_scattering_W_per_m_K": {"the change of mass alone": 782, "the change of the bonds alone": 770}, "other_conductivities_W_per_m_K": {"at 200 K": {"pure": 1530, "with_defects": 1510}, "at 400 K": {"pure": 588, "with_defects": 575}, "at 600 K": {"pure": 414, "with_defects": 406}, "with boundaries that limit free paths to 20 nm, at 300 K": {"pure": 67.5, "with_defects": 66.9}, "with boundaries that limit free paths to 100 nm, at 300 K": {"pure": 216, "with_defects": 212}, "with boundaries that limit free paths to 1000 nm, at 300 K": {"pure": 535, "with_defects": 524}}, "below_which_half_of_the_heat_is_carried_by_relaxation_times_at_300_K": {"frequency_THz": {"pure": 11}, "free_path_nm": {"pure": 270}}, "mean_scattering_rates_of_phonons_at_300_K_per_ns": {"3 THz": {"by_the_defects": 0.0015, "by_their_mass_alone": 0.00056, "by_their_bonds_alone": 0.00098, "in_the_pure_crystal": 5.4}, "4 THz": {"by_the_defects": 0.0053, "by_their_mass_alone": 0.0018, "by_their_bonds_alone": 0.004, "in_the_pure_crystal": 9.0}, "6 THz": {"by_the_defects": 0.032, "by_their_mass_alone": 0.0094, "by_their_bonds_alone": 0.027, "in_the_pure_crystal": 19}, "8 THz": {"by_the_defects": 0.1, "by_their_mass_alone": 0.031, "by_their_bonds_alone": 0.092, "in_the_pure_crystal": 27}, "12 THz": {"by_the_defects": 0.41, "by_their_mass_alone": 0.19, "by_their_bonds_alone": 0.48, "in_the_pure_crystal": 39}, "16 THz": {"by_the_defects": 1.5, "by_their_mass_alone": 0.91, "by_their_bonds_alone": 2.5, "in_the_pure_crystal": 69}}}, "lowest_resonance": "none up to 24 THz, below which over 90% of the pure crystal's heat is carried", "the_guest's_neighbours": [{"to": "4 B", "distance_Å": 1.55, "stretching_constant_eV_per_Å2": 16.7}], "N's_neighbours_in_the_pure_crystal": [{"to": "4 B", "distance_Å": 1.56, "stretching_constant_eV_per_Å2": 9.3}], "principal_stiffnesses_against_moving_that_atom_alone_eV_per_Å2": {"C": [45.7, 45.7, 45.7], "N in the pure crystal": [38.5, 38.5, 38.5]}}, "HSE06": {"mean_conductivity_at_300_K_without_free_carriers_W_per_m_K": {"pure": 879, "1e17 per cm³": 879, "1e18 per cm³": 879, "1e19 per cm³": 877, "1e20 per cm³": 862, "1e21 per cm³": 755}, "defects_per_cm3_that_lower_it_by": {"a tenth": 6.4e+20, "half": "over 1e21"}, "with_1e20_defects_per_cm3": {"fall_at_300_K_percent": 1.9, "added_thermal_resistivity_at_300_K_m_K_per_kW": 0.022, "conductivity_at_300_K_with_part_of_the_scattering_W_per_m_K": {"the change of mass alone": 871, "the change of the bonds alone": 859}, "other_conductivities_W_per_m_K": {"at 200 K": {"pure": 1720, "with_defects": 1690}, "at 400 K": {"pure": 651, "with_defects": 638}, "at 600 K": {"pure": 460, "with_defects": 452}, "with boundaries that limit free paths to 20 nm, at 300 K": {"pure": 69.4, "with_defects": 68.9}, "with boundaries that limit free paths to 100 nm, at 300 K": {"pure": 226, "with_defects": 222}, "with boundaries that limit free paths to 1000 nm, at 300 K": {"pure": 579, "with_defects": 568}}, "below_which_half_of_the_heat_is_carried_by_relaxation_times_at_300_K": {"frequency_THz": {"pure": 11}, "free_path_nm": {"pure": 310}}, "mean_scattering_rates_of_phonons_at_300_K_per_ns": {"3 THz": {"by_the_defects": 0.0014, "by_their_mass_alone": 0.00053, "by_their_bonds_alone": 0.00093, "in_the_pure_crystal": 4.7}, "4 THz": {"by_the_defects": 0.0049, "by_their_mass_alone": 0.0017, "by_their_bonds_alone": 0.0035, "in_the_pure_crystal": 8.4}, "6 THz": {"by_the_defects": 0.028, "by_their_mass_alone": 0.009, "by_their_bonds_alone": 0.023, "in_the_pure_crystal": 16}, "8 THz": {"by_the_defects": 0.092, "by_their_mass_alone": 0.03, "by_their_bonds_alone": 0.081, "in_the_pure_crystal": 23}, "12 THz": {"by_the_defects": 0.39, "by_their_mass_alone": 0.18, "by_their_bonds_alone": 0.46, "in_the_pure_crystal": 35}, "16 THz": {"by_the_defects": 1.4, "by_their_mass_alone": 0.89, "by_their_bonds_alone": 2.6, "in_the_pure_crystal": 65}}}, "lowest_resonance": "none up to 24 THz, below which over 90% of the pure crystal's heat is carried", "the_guest's_neighbours": [{"to": "4 B", "distance_Å": 1.55, "stretching_constant_eV_per_Å2": 17.6}], "N's_neighbours_in_the_pure_crystal": [{"to": "4 B", "distance_Å": 1.56, "stretching_constant_eV_per_Å2": 10.5}], "principal_stiffnesses_against_moving_that_atom_alone_eV_per_Å2": {"C": [46.8, 46.8, 46.8], "N in the pure crystal": [40.2, 40.2, 40.2]}}, "PBEsol": {"mean_conductivity_at_300_K_without_free_carriers_W_per_m_K": {"pure": 844, "1e17 per cm³": 844, "1e18 per cm³": 844, "1e19 per cm³": 842, "1e20 per cm³": 827, "1e21 per cm³": 721}, "defects_per_cm3_that_lower_it_by": {"a tenth": 6.2e+20, "half": "over 1e21"}, "with_1e20_defects_per_cm3": {"fall_at_300_K_percent": 2.0, "added_thermal_resistivity_at_300_K_m_K_per_kW": 0.024, "conductivity_at_300_K_with_part_of_the_scattering_W_per_m_K": {"the change of mass alone": 836, "the change of the bonds alone": 824}, "other_conductivities_W_per_m_K": {"at 200 K": {"pure": 1640, "with_defects": 1610}, "at 400 K": {"pure": 626, "with_defects": 613}, "at 600 K": {"pure": 436, "with_defects": 429}, "with boundaries that limit free paths to 20 nm, at 300 K": {"pure": 69.5, "with_defects": 69.0}, "with boundaries that limit free paths to 100 nm, at 300 K": {"pure": 225, "with_defects": 221}, "with boundaries that limit free paths to 1000 nm, at 300 K": {"pure": 566, "with_defects": 554}}, "below_which_half_of_the_heat_is_carried_by_relaxation_times_at_300_K": {"frequency_THz": {"pure": 11}, "free_path_nm": {"pure": 290}}, "mean_scattering_rates_of_phonons_at_300_K_per_ns": {"3 THz": {"by_the_defects": 0.0016, "by_their_mass_alone": 0.00059, "by_their_bonds_alone": 0.0011, "in_the_pure_crystal": 5.2}, "4 THz": {"by_the_defects": 0.0057, "by_their_mass_alone": 0.0019, "by_their_bonds_alone": 0.0043, "in_the_pure_crystal": 9.2}, "6 THz": {"by_the_defects": 0.033, "by_their_mass_alone": 0.01, "by_their_bonds_alone": 0.028, "in_the_pure_crystal": 17}, "8 THz": {"by_the_defects": 0.1, "by_their_mass_alone": 0.034, "by_their_bonds_alone": 0.095, "in_the_pure_crystal": 23}, "12 THz": {"by_the_defects": 0.44, "by_their_mass_alone": 0.21, "by_their_bonds_alone": 0.56, "in_the_pure_crystal": 37}, "16 THz": {"by_the_defects": 1.6, "by_their_mass_alone": 0.99, "by_their_bonds_alone": 2.9, "in_the_pure_crystal": 69}}}, "lowest_resonance": "none up to 24 THz, below which over 90% of the pure crystal's heat is carried", "the_guest's_neighbours": [{"to": "4 B", "distance_Å": 1.55, "stretching_constant_eV_per_Å2": 16.8}], "N's_neighbours_in_the_pure_crystal": [{"to": "4 B", "distance_Å": 1.56, "stretching_constant_eV_per_Å2": 10.0}], "principal_stiffnesses_against_moving_that_atom_alone_eV_per_Å2": {"C": [44.2, 44.2, 44.2], "N in the pure crystal": [37.6, 37.6, 37.6]}}}, "agreement": "At 300 K, 1e20 of these defects per cm³ lower the mean conductivity by 2% in r²SCAN, 1.9% in HSE06 and 2% in PBEsol. So the methods agree closely on the added resistivity, whose largest value is 1.19 times the smallest. Beside that of the N that it replaces, the guest's mean stiffness is 19% higher in r²SCAN, 16% higher in HSE06 and 17% higher in PBEsol. In every method the change of the bonds alone scatters more than that of mass. None of them has a resonance in the range that was searched.", "structure": {"host": {"cell_in_Å": {"r²SCAN": {"a": 3.613}, "HSE06": {"a": 3.597}, "PBEsol": {"a": 3.607}}, "sites_in_r²SCAN": [["B", "4a", 0.0, 0.0, 0.0], ["N", "4c", 0.25, 0.25, 0.25]], "starting_structure": "a measured one from the Crystallography Open Database"}, "the_guest's_place_in_r²SCAN_as_fractions_of_the_cell": [0.25, 0.25, 0.25], "nearby_atoms_in_r²SCAN_in_Å_from_the_guest_with_x_along_a_and_y_in_the_plane_of_a_and_b": [["C", 0.0, 0.0, 0.0], ["B", -0.9, -0.9, -0.9], ["B", 0.9, 0.9, -0.9], ["B", 0.9, -0.9, 0.9], ["B", -0.9, 0.9, 0.9], ["N", 1.82, 1.82, 0.0], ["N", -1.82, -1.82, 0.0], ["N", -1.82, 0.0, -1.82], ["N", 0.0, 1.82, -1.82], ["N", 1.82, 0.0, 1.82], ["N", 0.0, -1.82, 1.82], ["N", 1.82, -1.82, 0.0], ["N", 0.0, -1.82, -1.82], ["N", 1.82, 0.0, -1.82], ["N", -1.82, 1.82, 0.0], ["N", -1.82, 0.0, 1.82], ["N", 0.0, 1.82, 1.82]]}, "notes": {"on all the methods": ["These values are for this defect alone, spread at random, with no clusters or precipitates. The higher concentrations may be far more than the crystal can dissolve.", "A charged defect comes with free carriers or with other defects that balance its charge, and their own scattering is left out, as is any heat that carriers conduct. For a shallow dopant, the free carriers can scatter more than the dopant does.", "The charge's pull on the ions is included only within the supercell. In 16 tests in r²SCAN, carrying it on to 11 Å by Coulomb's law typically raised the added resistivity by about 10% (from −4 to +21%), so it's probably a little low here, unless other charges screen that pull. The rates at the lowest frequencies typically rose by half, and at most nearly threefold, while some others fell. In 56 more tests it moved the lowest resonance by over 10% in about a tenth, and at most by a factor of two.", "Spin–orbit coupling is left out.", "In r²SCAN, the added resistivity at 1e20 per cm³ changes by 1.1% without the finest mesh of wavevectors, by relaxation times, and by 2.6% if the second neighbours' own force constants come from the strain alone.", "The pure crystal's own force constants and scattering rates were calculated once beforehand, in 86 core-hours, which the runs below leave out.", "VASP prints its BRMIX warning once in a charged cell's first, rough run, since that starts from neutral atoms' density. That one is harmless."]}, "run_times": ["r²SCAN relaxation in VASP (64 atoms): 122 s on 32 vCPUs (Intel Xeon).", "r²SCAN relaxation in VASP, 2 runs (64 to 216 atoms): 31 to 777 s each on 16 vCPUs (AMD EPYC, Intel Xeon).", "r²SCAN force constants in VASP, 2 runs (64 to 216 atoms): 307 to 2,014 s each on 16 vCPUs (AMD EPYC).", "the change in the force constants, and the supercell's stability, 4 runs: 1 to 3 s each on 4 vCPUs (AMD EPYC, Intel Xeon).", "the T-matrix, and the Boltzmann equation in phono3py, 3 runs: 260 to 455 s each on 16 vCPUs (Intel Xeon).", "the scattering's phase shifts, for any resonances, 3 runs: 82 to 112 s each on 16 vCPUs (Intel Xeon).", "HSE06 relaxation in VASP (64 atoms): 111 s on 16 vCPUs (AMD EPYC).", "HSE06 force constants in VASP (64 atoms): 467 s on 16 vCPUs (AMD EPYC).", "PBEsol relaxation in VASP (64 atoms): 35 s on 16 vCPUs (AMD EPYC).", "PBEsol force constants in VASP (64 atoms): 78 s on 16 vCPUs (AMD EPYC)."]}